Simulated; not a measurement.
{"material": "amorphous Al₀.₇Ti₀.₃O₁.₂N₀.₃ on GaN", "family": "amorphous insulators on GaN and silicon carbide", "design": {"channel": "GaN", "host": "Al", "guest": "Ti", "share": 0.3, "nitrogen": 0.2}, "what": "one periodic stack of amorphous Al₀.₇Ti₀.₃O₁.₂N₀.₃ and GaN(0001), with two interfaces", "formula": "Al35Ga120Ti15H18N137O66", "method": "Quenched from the melt with the learned potential PET-MAD, and partly relaxed in r²SCAN with the channel's inner planes held. The barriers use this stack's line-up, HSE06 edges for the channel, and dielectric-dependent PBE0 edges for the vibrating glass. The channel is two mirrored halves, whose backs are capped with hydrogen and face each other across a gap.", "check_against_measurements": {"summary": "Barriers for holes were compared with 18 photoemission values from three groups, mostly of simple oxides on GaN. A change of insulator within one group's values was 0.63 eV off, against 1.03 eV for predicting no change, but among the metal oxides alone it was hardly better than predicting no change. Barriers for electrons failed the same check (1.6 eV off, no better than no change), and oxynitrides, the interface's own dipole and the other properties are unchecked.", "properties": {"barrier for holes": {"bar": "missed, with an error in a change of 0.63 eV, where 0.5 was allowed and predicting no change gives 1.03", "least_change_taken_as_resolved": "0.65 eV"}}, "failed": {"barrier for electrons": "an error in a change of 1.63 eV, against a bar of 0.50 and 1.60 for predicting no change"}}, "known_limit": "Against 12 measured cases on GaN and SiC, ten of this method's conduction edges were within about 0.8 eV, as often high as low. MgO's was about 3 eV too low, and that of an oxide of Al and Ti 1.5 eV too high. So a change in the barrier for electrons between insulators was no better than predicting none.", "caveats": ["By our own rule, a cell is partly crystallised if its cations' strongest Bragg peak is over half a perfect crystal's. Glassy ones have 0.15 to 0.4 of it, and some lie between.", "The hybrid's gaps of these glasses can miss those of real films by about 2 eV either way. Silica's is 9.9 eV against a measured 8.9 (Afanas'ev and Stesmans, 2000), and MgO's barriers on GaN are 2.3 eV for holes and 0.1 for electrons, against a measured 1.2 and 2.8 (Supardan and colleagues, 2019)."], "why_null": "On GaN, this method put the conduction edge about 3 eV too low for MgO, and 1.5 eV too high for an oxide of Al and Ti, so it gives no barrier for electrons for insulators like those.", "against_photoemission": "This very pair wasn't compared. In the check's Al₀.₆₄Ti₀.₃₆O₁.₆₈ on GaN, the insulator's conduction edge over the channel's valence edge is 1.55 eV above one group's measured value, and the barrier for holes is 0.66 eV above one group's measured value. Nitrogen moves the valence edge, and this design may miss by another amount.", "quench_ps": 13.8, "partly_crystallised": false, "strongest_bragg_peak_of_the_cations": 0.346, "barriers_ev": {"electrons": null, "holes": -0.274}, "r2scan_gap_at_one_k_point_ev": 0.88, "largest_force_left_ev_angstrom": 0.065, "structure_from_learned_potential": {"lattice_angstrom": [[9.567, 5.524, 0.0], [-9.567, 5.524, 0.0], [0.0, 0.0, 45.915]], "sites_fractional": [["Ga", 0.9979, 0.4966, 0.6087], ["Ga", 0.1699, 0.8337, 0.6094], ["Ga", 0.9967, 0.0004, 0.609], ["Ga", 0.1645, 0.3278, 0.6106], ["Ga", 0.3297, 0.6625, 0.6098], ["Ga", 0.3277, 0.1609, 0.6109], ["Ga", 0.4972, 0.4956, 0.6091], ["Ga", 0.6732, 0.8336, 0.6143], ["Ga", 0.5037, 0.0034, 0.6097], ["Ga", 0.664, 0.3351, 0.6129], ["Ga", 0.8347, 0.6635, 0.6117], ["Ga", 0.828, 0.1674, 0.6103], ["N", 0.1653, 0.665, 0.5962], ["N", 0.3338, 0.9987, 0.5961], ["N", 0.1659, 0.1653, 0.5959], ["N", 0.3306, 0.4968, 0.5965], ["N", 0.5026, 0.8306, 0.5997], ["N", 0.4954, 0.3281, 0.5973], ["N", 0.6669, 0.666, 0.5985], ["N", 0.8276, 0.9988, 0.5967], ["N", 0.666, 0.172, 0.5961], ["N", 0.8317, 0.4984, 0.5966], ["N", 0.0006, 0.8324, 0.5979], ["N", 0.9999, 0.3302, 0.5973], ["Ga", 0.1665, 0.6666, 0.5538], ["Ga", 0.3336, 0.0003, 0.554], ["Ga", 0.1672, 0.1668, 0.5539], ["Ga", 0.3327, 0.4991, 0.554], ["Ga", 0.5014, 0.8333, 0.5553], ["Ga", 0.4998, 0.3319, 0.5546], ["Ga", 0.6672, 0.6676, 0.555], ["Ga", 0.8318, 0.9996, 0.5544], ["Ga", 0.6669, 0.1682, 0.5542], ["Ga", 0.8322, 0.4994, 0.5544], ["Ga", 1.0, 0.8329, 0.5546], ["Ga", 1.0, 0.3323, 0.5543], ["N", 0.0, 0.5, 0.5406], ["N", 0.1667, 0.8333, 0.5406], ["N", 0.0, 0.0, 0.5406], ["N", 0.1667, 0.3333, 0.5406], ["N", 0.3333, 0.6667, 0.5406], ["N", 0.3333, 0.1667, 0.5406], ["N", 0.5, 0.5, 0.5406], ["N", 0.6667, 0.8333, 0.5406], ["N", 0.5, 0.0, 0.5406], ["N", 0.6667, 0.3333, 0.5406], ["N", 0.8333, 0.6667, 0.5406], ["N", 0.8333, 0.1667, 0.5406], ["Ga", 0.0, 0.5, 0.4979], ["Ga", 0.1667, 0.8333, 0.4979], ["Ga", 0.0, 0.0, 0.4979], ["Ga", 0.1667, 0.3333, 0.4979], ["Ga", 0.3333, 0.6667, 0.4979], ["Ga", 0.3333, 0.1667, 0.4979], ["Ga", 0.5, 0.5, 0.4979], ["Ga", 0.6667, 0.8333, 0.4979], ["Ga", 0.5, 0.0, 0.4979], ["Ga", 0.6667, 0.3333, 0.4979], ["Ga", 0.8333, 0.6667, 0.4979], ["Ga", 0.8333, 0.1667, 0.4979], ["N", 0.1667, 0.6667, 0.484], ["N", 0.3333, 1.0, 0.484], ["N", 0.1667, 0.1667, 0.484], ["N", 0.3333, 0.5, 0.484], ["N", 0.5, 0.8333, 0.484], ["N", 0.5, 0.3333, 0.484], ["N", 0.6667, 0.6667, 0.484], ["N", 0.8333, 1.0, 0.484], ["N", 0.6667, 0.1667, 0.484], ["N", 0.8333, 0.5, 0.484], ["N", 0.0, 0.8333, 0.484], ["N", 1.0, 0.3333, 0.484], ["Ga", 0.1667, 0.6667, 0.4414], ["Ga", 0.3333, 1.0, 0.4414], ["Ga", 0.1667, 0.1667, 0.4414], ["Ga", 0.3333, 0.5, 0.4414], ["Ga", 0.5, 0.8333, 0.4414], ["Ga", 0.5, 0.3333, 0.4414], ["Ga", 0.6667, 0.6667, 0.4414], ["Ga", 0.8333, 1.0, 0.4414], ["Ga", 0.6667, 0.1667, 0.4414], ["Ga", 0.8333, 0.5, 0.4414], ["Ga", 0.0, 0.8333, 0.4414], ["Ga", 1.0, 0.3333, 0.4414], ["N", 0.0, 0.5, 0.4274], ["N", 0.1667, 0.8333, 0.4274], ["N", 0.0, 0.0, 0.4274], ["N", 0.1667, 0.3333, 0.4274], ["N", 0.3333, 0.6667, 0.4274], ["N", 0.3333, 0.1667, 0.4274], ["N", 0.5, 0.5, 0.4274], ["N", 0.6667, 0.8333, 0.4274], ["N", 0.5, 0.0, 0.4274], ["N", 0.6667, 0.3333, 0.4274], ["N", 0.8333, 0.6667, 0.4274], ["N", 0.8333, 0.1667, 0.4274], ["Ga", 0.0, 0.5, 0.3848], ["Ga", 0.1667, 0.8333, 0.3848], ["Ga", 0.0, 0.0, 0.3848], ["Ga", 0.1667, 0.3333, 0.3848], ["Ga", 0.3333, 0.6667, 0.3848], ["Ga", 0.3333, 0.1667, 0.3848], ["Ga", 0.5, 0.5, 0.3848], ["Ga", 0.6667, 0.8333, 0.3848], ["Ga", 0.5, 0.0, 0.3848], ["Ga", 0.6667, 0.3333, 0.3848], ["Ga", 0.8333, 0.6667, 0.3848], ["Ga", 0.8333, 0.1667, 0.3848], ["N", 0.1667, 0.6667, 0.3709], ["N", 0.3333, 1.0, 0.3709], ["N", 0.1667, 0.1667, 0.3709], ["N", 0.3333, 0.5, 0.3709], ["N", 0.5, 0.8333, 0.3709], ["N", 0.5, 0.3333, 0.3709], ["N", 0.6667, 0.6667, 0.3709], ["N", 0.8333, 1.0, 0.3709], ["N", 0.6667, 0.1667, 0.3709], ["N", 0.8333, 0.5, 0.3709], ["N", 0.0, 0.8333, 0.3709], ["N", 1.0, 0.3333, 0.3709], ["H", 0.3333, 1.0, 0.3487], ["H", 0.1667, 0.1667, 0.3487], ["H", 0.3333, 0.5, 0.3487], ["H", 0.5, 0.8333, 0.3487], ["H", 0.6667, 0.6667, 0.3487], ["H", 0.6667, 0.1667, 0.3487], ["H", 0.8333, 0.5, 0.3487], ["H", 0.0, 0.8333, 0.3487], ["H", 1.0, 0.3333, 0.3487], ["Ga", 0.9995, 0.5006, 0.0016], ["Ga", 0.17, 0.8414, 0.9989], ["Ga", 0.0064, 0.002, 0.0003], ["Ga", 0.1674, 0.3384, 0.0005], ["Ga", 0.335, 0.6728, 0.0015], ["Ga", 0.335, 0.1739, 0.0029], ["Ga", 0.4997, 0.5053, 0.0006], ["Ga", 0.6751, 0.8366, 0.9985], ["Ga", 0.5022, 0.0043, 0.001], ["Ga", 0.6626, 0.3351, 0.9986], ["Ga", 0.8341, 0.6638, 0.0009], ["Ga", 0.8285, 0.1698, 0.0027], ["N", 0.1665, 0.6721, 0.0134], ["N", 0.3354, 0.0047, 0.0146], ["N", 0.165, 0.1711, 0.0147], ["N", 0.3327, 0.5047, 0.0146], ["N", 0.5077, 0.8374, 0.0132], ["N", 0.5018, 0.3403, 0.015], ["N", 0.6699, 0.6706, 0.014], ["N", 0.8375, 0.0037, 0.0128], ["N", 0.6629, 0.1707, 0.0153], ["N", 0.831, 0.4972, 0.0144], ["N", 0.0007, 0.8324, 0.0136], ["N", 0.9997, 0.3343, 0.0147], ["Ga", 0.1666, 0.6678, 0.0565], ["Ga", 0.3336, 0.0002, 0.0569], ["Ga", 0.1661, 0.1674, 0.0571], ["Ga", 0.3334, 0.5003, 0.0569], ["Ga", 0.5018, 0.8341, 0.0564], ["Ga", 0.5012, 0.3346, 0.057], ["Ga", 0.667, 0.6672, 0.0566], ["Ga", 0.8337, 0.9998, 0.0563], ["Ga", 0.6656, 0.1676, 0.0572], ["Ga", 0.8323, 0.4989, 0.0568], ["Ga", 0.0004, 0.8328, 0.0565], ["Ga", 0.0005, 0.3336, 0.0571], ["N", 0.0, 0.5, 0.0705], ["N", 0.1667, 0.8333, 0.0705], ["N", 0.0, 0.0, 0.0705], ["N", 0.1667, 0.3333, 0.0705], ["N", 0.3333, 0.6667, 0.0705], ["N", 0.3333, 0.1667, 0.0705], ["N", 0.5, 0.5, 0.0705], ["N", 0.6667, 0.8333, 0.0705], ["N", 0.5, 0.0, 0.0705], ["N", 0.6667, 0.3333, 0.0705], ["N", 0.8333, 0.6667, 0.0705], ["N", 0.8333, 0.1667, 0.0705], ["Ga", 0.0, 0.5, 0.1131], ["Ga", 0.1667, 0.8333, 0.1131], ["Ga", 0.0, 0.0, 0.1131], ["Ga", 0.1667, 0.3333, 0.1131], ["Ga", 0.3333, 0.6667, 0.1131], ["Ga", 0.3333, 0.1667, 0.1131], ["Ga", 0.5, 0.5, 0.1131], ["Ga", 0.6667, 0.8333, 0.1131], ["Ga", 0.5, 0.0, 0.1131], ["Ga", 0.6667, 0.3333, 0.1131], ["Ga", 0.8333, 0.6667, 0.1131], ["Ga", 0.8333, 0.1667, 0.1131], ["N", 0.1667, 0.6667, 0.1271], ["N", 0.3333, 1.0, 0.1271], ["N", 0.1667, 0.1667, 0.1271], ["N", 0.3333, 0.5, 0.1271], ["N", 0.5, 0.8333, 0.1271], ["N", 0.5, 0.3333, 0.1271], ["N", 0.6667, 0.6667, 0.1271], ["N", 0.8333, 1.0, 0.1271], ["N", 0.6667, 0.1667, 0.1271], ["N", 0.8333, 0.5, 0.1271], ["N", 0.0, 0.8333, 0.1271], ["N", 1.0, 0.3333, 0.1271], ["Ga", 0.1667, 0.6667, 0.1697], ["Ga", 0.3333, 1.0, 0.1697], ["Ga", 0.1667, 0.1667, 0.1697], ["Ga", 0.3333, 0.5, 0.1697], ["Ga", 0.5, 0.8333, 0.1697], ["Ga", 0.5, 0.3333, 0.1697], ["Ga", 0.6667, 0.6667, 0.1697], ["Ga", 0.8333, 1.0, 0.1697], ["Ga", 0.6667, 0.1667, 0.1697], ["Ga", 0.8333, 0.5, 0.1697], ["Ga", 0.0, 0.8333, 0.1697], ["Ga", 1.0, 0.3333, 0.1697], ["N", 0.0, 0.5, 0.1836], ["N", 0.1667, 0.8333, 0.1836], ["N", 0.0, 0.0, 0.1836], ["N", 0.1667, 0.3333, 0.1836], ["N", 0.3333, 0.6667, 0.1836], ["N", 0.3333, 0.1667, 0.1836], ["N", 0.5, 0.5, 0.1836], ["N", 0.6667, 0.8333, 0.1836], ["N", 0.5, 0.0, 0.1836], ["N", 0.6667, 0.3333, 0.1836], ["N", 0.8333, 0.6667, 0.1836], ["N", 0.8333, 0.1667, 0.1836], ["Ga", 0.0, 0.5, 0.2263], ["Ga", 0.1667, 0.8333, 0.2263], ["Ga", 0.0, 0.0, 0.2263], ["Ga", 0.1667, 0.3333, 0.2263], ["Ga", 0.3333, 0.6667, 0.2263], ["Ga", 0.3333, 0.1667, 0.2263], ["Ga", 0.5, 0.5, 0.2263], ["Ga", 0.6667, 0.8333, 0.2263], ["Ga", 0.5, 0.0, 0.2263], ["Ga", 0.6667, 0.3333, 0.2263], ["Ga", 0.8333, 0.6667, 0.2263], ["Ga", 0.8333, 0.1667, 0.2263], ["N", 0.1667, 0.6667, 0.2402], ["N", 0.3333, 1.0, 0.2402], ["N", 0.1667, 0.1667, 0.2402], ["N", 0.3333, 0.5, 0.2402], ["N", 0.5, 0.8333, 0.2402], ["N", 0.5, 0.3333, 0.2402], ["N", 0.6667, 0.6667, 0.2402], ["N", 0.8333, 1.0, 0.2402], ["N", 0.6667, 0.1667, 0.2402], ["N", 0.8333, 0.5, 0.2402], ["N", 0.0, 0.8333, 0.2402], ["N", 1.0, 0.3333, 0.2402], ["H", 0.3333, 1.0, 0.2624], ["H", 0.1667, 0.1667, 0.2624], ["H", 0.3333, 0.5, 0.2624], ["H", 0.5, 0.8333, 0.2624], ["H", 0.6667, 0.6667, 0.2624], ["H", 0.6667, 0.1667, 0.2624], ["H", 0.8333, 0.5, 0.2624], ["H", 0.0, 0.8333, 0.2624], ["H", 1.0, 0.3333, 0.2624], ["N", 0.3485, 0.8396, 0.9066], ["O", 0.8737, 0.9002, 0.8088], ["Al", 0.3232, 0.4845, 0.6646], ["O", 0.9193, 0.3604, 0.759], ["Al", 0.0195, 0.6053, 0.8715], ["Al", 0.4458, 0.3074, 0.7794], ["Ti", 0.6518, 0.1739, 0.9408], ["O", 0.8026, 0.1824, 0.9634], ["N", 0.4426, 0.8815, 0.7482], ["O", 0.4955, 0.1415, 0.6927], ["Al", 0.9655, 0.3102, 0.7902], ["Al", 0.3674, 0.7547, 0.874], ["N", 0.2481, 0.7221, 0.7994], ["Al", 0.831, 0.7417, 0.8829], ["Ti", 0.2743, 0.8234, 0.7286], ["O", 0.8972, 0.9034, 0.9024], ["Al", 0.7488, 0.524, 0.7821], ["Ti", 0.8066, 0.2542, 0.8756], ["O", 0.9117, 0.1597, 0.868], ["Al", 0.2074, 0.0448, 0.9416], ["N", 0.6287, 0.333, 0.7786], ["Ti", 0.9492, 0.7005, 0.7251], ["Al", 0.571, 0.4299, 0.6729], ["N", 0.1946, 0.6047, 0.8623], ["Ti", 0.5152, 0.615, 0.7839], ["Ti", 0.1566, 0.6623, 0.669], ["O", 0.3585, 0.093, 0.9183], ["N", 0.05, 0.0415, 0.7569], ["O", 0.2132, 0.8851, 0.9592], ["Al", 0.3453, 0.3783, 0.8326], ["Al", 0.5395, 0.143, 0.7709], ["O", 0.1683, 0.3815, 0.9605], ["O", 0.6907, 0.2061, 0.8458], ["O", 0.4732, 0.3512, 0.7055], ["O", 0.3214, 0.1998, 0.9636], ["O", 0.728, 0.8279, 0.9576], ["O", 0.7609, 0.967, 0.7524], ["Ti", 0.4965, 0.5359, 0.7228], ["Al", 0.8845, 0.9547, 0.9383], ["O", 0.7409, 0.7489, 0.8517], ["O", 0.2169, 0.8323, 0.6499], ["O", 0.9765, 0.6177, 0.9099], ["Al", 0.612, 0.7864, 0.8388], ["N", 0.671, 0.356, 0.6542], ["Al", 0.0053, 0.0899, 0.8888], ["O", 0.3243, 0.1027, 0.8636], ["O", 0.5549, 0.6892, 0.7449], ["O", 0.5062, 0.9964, 0.9602], ["O", 0.9647, 0.11, 0.6946], ["O", 0.7264, 0.8509, 0.656], ["N", 0.3035, 0.2277, 0.808], ["O", 0.2473, 0.3418, 0.8657], ["O", 0.2864, 0.6115, 0.6495], ["O", 0.4353, 0.4397, 0.76], ["O", 0.6504, 0.596, 0.6933], ["Ti", 0.8631, 0.5078, 0.9365], ["Al", 0.2185, 0.5724, 0.8216], ["Al", 0.671, 0.6481, 0.9446], ["O", 0.0631, 0.4243, 0.8151], ["Ti", 0.7786, 0.3585, 0.7395], ["O", 0.283, 0.1174, 0.6507], ["Al", 0.4262, 0.8439, 0.7886], ["O", 0.3487, 0.5191, 0.8131], ["Al", 0.8232, 0.0368, 0.6703], ["N", 0.4412, 0.9206, 0.8539], ["O", 0.4899, 0.6949, 0.8668], ["O", 0.5277, 0.0271, 0.7982], ["O", 0.9108, 0.8381, 0.7053], ["O", 0.791, 0.3387, 0.6989], ["O", 0.1866, 0.3199, 0.6522], ["Al", 0.7856, 0.7475, 0.6757], ["O", 0.6172, 0.1222, 0.902], ["O", 0.1934, 0.1288, 0.7026], ["Al", 0.4735, 0.3377, 0.9453], ["O", 0.3483, 0.5395, 0.9083], ["O", 0.8986, 0.4293, 0.8658], ["N", 0.1605, 0.9354, 0.8061], ["O", 0.9878, 0.0313, 0.6474], ["O", 0.5054, 0.0345, 0.6487], ["Al", 0.3509, 0.0087, 0.6665], ["Ti", 0.3696, 0.1606, 0.7154], ["Al", 0.2008, 0.0711, 0.7778], ["N", 0.4922, 0.5135, 0.9592], ["Al", 0.8504, 0.4796, 0.6704], ["O", 0.9302, 0.1245, 0.9258], ["N", 0.6629, 0.6138, 0.7992], ["O", 0.0694, 0.3822, 0.9068], ["Ti", 0.4249, 0.0099, 0.8865], ["N", 0.63, 0.3221, 0.9566], ["O", 0.8251, 0.3288, 0.92], ["Al", 0.5933, 0.0364, 0.8337], ["O", 0.4447, 0.3572, 0.9082], ["O", 0.9848, 0.6221, 0.6928], ["O", 0.7971, 0.1603, 0.65], ["Ti", 0.9828, 0.3063, 0.9386], ["O", 0.6561, 0.1538, 0.7436], ["O", 0.3377, 0.6862, 0.9605], ["Al", 0.656, 0.1749, 0.6731], ["N", 0.8087, 0.5474, 0.7433], ["Al", 0.1352, 0.1503, 0.6675], ["Al", 0.2068, 0.4623, 0.8821], ["Ti", 0.5126, 0.5356, 0.8855], ["O", 0.8356, 0.6524, 0.652], ["O", 0.9152, 0.1416, 0.8001], ["O", 0.2722, 0.9461, 0.7021], ["Ti", 0.1067, 0.762, 0.7913], ["O", 0.7085, 0.9694, 0.8388], ["O", 0.1538, 0.1219, 0.9104], ["O", 0.6776, 0.0259, 0.694], ["O", 0.0312, 0.9882, 0.9602], ["Al", 0.3463, 0.8474, 0.9447], ["O", 0.9437, 0.7112, 0.8592], ["O", 0.5333, 0.7784, 0.8034], ["Ti", 0.631, 0.9794, 0.7326], ["O", 0.9114, 0.6408, 0.8017], ["N", 0.373, 0.1369, 0.7564], ["O", 0.5097, 0.4554, 0.8521], ["Al", 0.2076, 0.0678, 0.8345], ["O", 0.2444, 0.6852, 0.7021], ["O", 0.4707, 0.4778, 0.6496], ["N", 0.1067, 0.7756, 0.7491], ["O", 0.05, 0.0531, 0.8518], ["O", 0.999, 0.5047, 0.6493], ["O", 0.9791, 0.4824, 0.9613], ["Al", 0.3336, 0.5287, 0.946], ["Al", 0.8959, 0.0487, 0.8343], ["Al", 0.0182, 0.0246, 0.7188], ["O", 0.8109, 0.6275, 0.9605], ["Al", 0.3166, 0.1995, 0.8929], ["O", 0.3548, 0.5151, 0.7014], ["Al", 0.8949, 0.998, 0.7769], ["Al", 0.8389, 0.7316, 0.8223], ["N", 0.6849, 0.6188, 0.9063]]}, "structure_after_r2scan": {"lattice_angstrom": [[9.567, 5.524, 0.0], [-9.567, 5.524, 0.0], [0.0, 0.0, 45.915]], "sites_fractional": [["Ga", 0.9988, 0.4959, 0.6091], ["Ga", 0.1707, 0.8325, 0.61], ["Ga", 0.9977, 0.0001, 0.6091], ["Ga", 0.1657, 0.3268, 0.6111], ["Ga", 0.3301, 0.6611, 0.6104], ["Ga", 0.3279, 0.1591, 0.6112], ["Ga", 0.4976, 0.4943, 0.6094], ["Ga", 0.6743, 0.8323, 0.6145], ["Ga", 0.5041, 0.0023, 0.6098], ["Ga", 0.665, 0.334, 0.613], ["Ga", 0.8354, 0.6624, 0.6118], ["Ga", 0.8288, 0.1659, 0.6104], ["N", 0.1663, 0.6642, 0.5963], ["N", 0.3342, 0.9974, 0.596], ["N", 0.167, 0.1649, 0.5959], ["N", 0.3312, 0.4956, 0.5966], ["N", 0.5031, 0.8294, 0.5997], ["N", 0.4958, 0.3269, 0.5973], ["N", 0.6674, 0.6647, 0.5984], ["N", 0.8281, 0.9975, 0.5965], ["N", 0.6668, 0.1706, 0.596], ["N", 0.833, 0.4977, 0.5965], ["N", 0.0016, 0.8319, 0.5979], ["N", 0.0011, 0.3295, 0.5974], ["Ga", 0.1666, 0.6666, 0.5541], ["Ga", 0.3336, 0.0003, 0.5542], ["Ga", 0.1674, 0.167, 0.5541], ["Ga", 0.3327, 0.499, 0.5543], ["Ga", 0.5014, 0.833, 0.5556], ["Ga", 0.4997, 0.3317, 0.5549], ["Ga", 0.6672, 0.6674, 0.5553], ["Ga", 0.8317, 0.9995, 0.5546], ["Ga", 0.6669, 0.1682, 0.5544], ["Ga", 0.8324, 0.4994, 0.5546], ["Ga", 0.0002, 0.8328, 0.5549], ["Ga", 0.0002, 0.3324, 0.5546], ["N", 0.0, 0.5, 0.5406], ["N", 0.1667, 0.8333, 0.5406], ["N", 0.0, 0.0, 0.5406], ["N", 0.1667, 0.3333, 0.5406], ["N", 0.3333, 0.6667, 0.5406], ["N", 0.3333, 0.1667, 0.5406], ["N", 0.5, 0.5, 0.5406], ["N", 0.6667, 0.8333, 0.5406], ["N", 0.5, 0.0, 0.5406], ["N", 0.6667, 0.3333, 0.5406], ["N", 0.8333, 0.6667, 0.5406], ["N", 0.8333, 0.1667, 0.5406], ["Ga", 0.0, 0.5, 0.4979], ["Ga", 0.1667, 0.8333, 0.4979], ["Ga", 0.0, 0.0, 0.4979], ["Ga", 0.1667, 0.3333, 0.4979], ["Ga", 0.3333, 0.6667, 0.4979], ["Ga", 0.3333, 0.1667, 0.4979], ["Ga", 0.5, 0.5, 0.4979], ["Ga", 0.6667, 0.8333, 0.4979], ["Ga", 0.5, 0.0, 0.4979], ["Ga", 0.6667, 0.3333, 0.4979], ["Ga", 0.8333, 0.6667, 0.4979], ["Ga", 0.8333, 0.1667, 0.4979], ["N", 0.1667, 0.6667, 0.484], ["N", 0.3333, 1.0, 0.484], ["N", 0.1667, 0.1667, 0.484], ["N", 0.3333, 0.5, 0.484], ["N", 0.5, 0.8333, 0.484], ["N", 0.5, 0.3333, 0.484], ["N", 0.6667, 0.6667, 0.484], ["N", 0.8333, 1.0, 0.484], ["N", 0.6667, 0.1667, 0.484], ["N", 0.8333, 0.5, 0.484], ["N", 0.0, 0.8333, 0.484], ["N", 1.0, 0.3333, 0.484], ["Ga", 0.1667, 0.6667, 0.4414], ["Ga", 0.3333, 1.0, 0.4414], ["Ga", 0.1667, 0.1667, 0.4414], ["Ga", 0.3333, 0.5, 0.4414], ["Ga", 0.5, 0.8333, 0.4414], ["Ga", 0.5, 0.3333, 0.4414], ["Ga", 0.6667, 0.6667, 0.4414], ["Ga", 0.8333, 1.0, 0.4414], ["Ga", 0.6667, 0.1667, 0.4414], ["Ga", 0.8333, 0.5, 0.4414], ["Ga", 0.0, 0.8333, 0.4414], ["Ga", 1.0, 0.3333, 0.4414], ["N", 0.0, 0.5, 0.4274], ["N", 0.1667, 0.8333, 0.4274], ["N", 0.0, 0.0, 0.4274], ["N", 0.1667, 0.3333, 0.4274], ["N", 0.3333, 0.6667, 0.4274], ["N", 0.3333, 0.1667, 0.4274], ["N", 0.5, 0.5, 0.4274], ["N", 0.6667, 0.8333, 0.4274], ["N", 0.5, 0.0, 0.4274], ["N", 0.6667, 0.3333, 0.4274], ["N", 0.8333, 0.6667, 0.4274], ["N", 0.8333, 0.1667, 0.4274], ["Ga", 0.0, 0.5, 0.3848], ["Ga", 0.1667, 0.8333, 0.3848], ["Ga", 0.0, 0.0, 0.3848], ["Ga", 0.1667, 0.3333, 0.3848], ["Ga", 0.3333, 0.6667, 0.3848], ["Ga", 0.3333, 0.1667, 0.3848], ["Ga", 0.5, 0.5, 0.3848], ["Ga", 0.6667, 0.8333, 0.3848], ["Ga", 0.5, 0.0, 0.3848], ["Ga", 0.6667, 0.3333, 0.3848], ["Ga", 0.8333, 0.6667, 0.3848], ["Ga", 0.8333, 0.1667, 0.3848], ["N", 0.1667, 0.6667, 0.3709], ["N", 0.3333, 1.0, 0.3709], ["N", 0.1667, 0.1667, 0.3709], ["N", 0.3333, 0.5, 0.3709], ["N", 0.5, 0.8333, 0.3709], ["N", 0.5, 0.3333, 0.3709], ["N", 0.6667, 0.6667, 0.3709], ["N", 0.8333, 1.0, 0.3709], ["N", 0.6667, 0.1667, 0.3709], ["N", 0.8333, 0.5, 0.3709], ["N", 0.0, 0.8333, 0.3709], ["N", 1.0, 0.3333, 0.3709], ["H", 0.3333, 1.0, 0.3487], ["H", 0.1667, 0.1667, 0.3487], ["H", 0.3333, 0.5, 0.3487], ["H", 0.5, 0.8333, 0.3487], ["H", 0.6667, 0.6667, 0.3487], ["H", 0.6667, 0.1667, 0.3487], ["H", 0.8333, 0.5, 0.3487], ["H", 0.0, 0.8333, 0.3487], ["H", 1.0, 0.3333, 0.3487], ["Ga", 0.9989, 0.4999, 0.0008], ["Ga", 0.1698, 0.8407, 0.9986], ["Ga", 0.0062, 0.0014, 0.0001], ["Ga", 0.1671, 0.3379, 0.0001], ["Ga", 0.3348, 0.672, 0.0009], ["Ga", 0.3347, 0.1736, 0.0026], ["Ga", 0.4993, 0.5051, 0.0003], ["Ga", 0.6753, 0.836, 0.9981], ["Ga", 0.5019, 0.0033, 0.0007], ["Ga", 0.6623, 0.3348, 0.998], ["Ga", 0.8339, 0.6631, 0.0004], ["Ga", 0.828, 0.1692, 0.0021], ["N", 0.1664, 0.6713, 0.0132], ["N", 0.3353, 0.0045, 0.0145], ["N", 0.1648, 0.1707, 0.0147], ["N", 0.3323, 0.5043, 0.0145], ["N", 0.5074, 0.8366, 0.0131], ["N", 0.5017, 0.3401, 0.0148], ["N", 0.6699, 0.6703, 0.0139], ["N", 0.8374, 0.0033, 0.0127], ["N", 0.6626, 0.1702, 0.015], ["N", 0.8311, 0.4968, 0.0143], ["N", 0.0007, 0.832, 0.0136], ["N", 0.9994, 0.3339, 0.0144], ["Ga", 0.1664, 0.6676, 0.0562], ["Ga", 0.3336, 0.0003, 0.0567], ["Ga", 0.166, 0.1674, 0.0569], ["Ga", 0.3333, 0.5003, 0.0567], ["Ga", 0.5018, 0.834, 0.0561], ["Ga", 0.5013, 0.3347, 0.0567], ["Ga", 0.667, 0.6672, 0.0563], ["Ga", 0.8337, 0.9998, 0.0561], ["Ga", 0.6655, 0.1677, 0.0569], ["Ga", 0.8322, 0.4989, 0.0564], ["Ga", 0.0003, 0.8327, 0.0563], ["Ga", 0.0004, 0.3336, 0.0567], ["N", 0.0, 0.5, 0.0705], ["N", 0.1667, 0.8333, 0.0705], ["N", 0.0, 0.0, 0.0705], ["N", 0.1667, 0.3333, 0.0705], ["N", 0.3333, 0.6667, 0.0705], ["N", 0.3333, 0.1667, 0.0705], ["N", 0.5, 0.5, 0.0705], ["N", 0.6667, 0.8333, 0.0705], ["N", 0.5, 0.0, 0.0705], ["N", 0.6667, 0.3333, 0.0705], ["N", 0.8333, 0.6667, 0.0705], ["N", 0.8333, 0.1667, 0.0705], ["Ga", 0.0, 0.5, 0.1131], ["Ga", 0.1667, 0.8333, 0.1131], ["Ga", 0.0, 0.0, 0.1131], ["Ga", 0.1667, 0.3333, 0.1131], ["Ga", 0.3333, 0.6667, 0.1131], ["Ga", 0.3333, 0.1667, 0.1131], ["Ga", 0.5, 0.5, 0.1131], ["Ga", 0.6667, 0.8333, 0.1131], ["Ga", 0.5, 0.0, 0.1131], ["Ga", 0.6667, 0.3333, 0.1131], ["Ga", 0.8333, 0.6667, 0.1131], ["Ga", 0.8333, 0.1667, 0.1131], ["N", 0.1667, 0.6667, 0.1271], ["N", 0.3333, 1.0, 0.1271], ["N", 0.1667, 0.1667, 0.1271], ["N", 0.3333, 0.5, 0.1271], ["N", 0.5, 0.8333, 0.1271], ["N", 0.5, 0.3333, 0.1271], ["N", 0.6667, 0.6667, 0.1271], ["N", 0.8333, 1.0, 0.1271], ["N", 0.6667, 0.1667, 0.1271], ["N", 0.8333, 0.5, 0.1271], ["N", 0.0, 0.8333, 0.1271], ["N", 1.0, 0.3333, 0.1271], ["Ga", 0.1667, 0.6667, 0.1697], ["Ga", 0.3333, 1.0, 0.1697], ["Ga", 0.1667, 0.1667, 0.1697], ["Ga", 0.3333, 0.5, 0.1697], ["Ga", 0.5, 0.8333, 0.1697], ["Ga", 0.5, 0.3333, 0.1697], ["Ga", 0.6667, 0.6667, 0.1697], ["Ga", 0.8333, 1.0, 0.1697], ["Ga", 0.6667, 0.1667, 0.1697], ["Ga", 0.8333, 0.5, 0.1697], ["Ga", 0.0, 0.8333, 0.1697], ["Ga", 1.0, 0.3333, 0.1697], ["N", 0.0, 0.5, 0.1836], ["N", 0.1667, 0.8333, 0.1836], ["N", 0.0, 0.0, 0.1836], ["N", 0.1667, 0.3333, 0.1836], ["N", 0.3333, 0.6667, 0.1836], ["N", 0.3333, 0.1667, 0.1836], ["N", 0.5, 0.5, 0.1836], ["N", 0.6667, 0.8333, 0.1836], ["N", 0.5, 0.0, 0.1836], ["N", 0.6667, 0.3333, 0.1836], ["N", 0.8333, 0.6667, 0.1836], ["N", 0.8333, 0.1667, 0.1836], ["Ga", 0.0, 0.5, 0.2263], ["Ga", 0.1667, 0.8333, 0.2263], ["Ga", 0.0, 0.0, 0.2263], ["Ga", 0.1667, 0.3333, 0.2263], ["Ga", 0.3333, 0.6667, 0.2263], ["Ga", 0.3333, 0.1667, 0.2263], ["Ga", 0.5, 0.5, 0.2263], ["Ga", 0.6667, 0.8333, 0.2263], ["Ga", 0.5, 0.0, 0.2263], ["Ga", 0.6667, 0.3333, 0.2263], ["Ga", 0.8333, 0.6667, 0.2263], ["Ga", 0.8333, 0.1667, 0.2263], ["N", 0.1667, 0.6667, 0.2402], ["N", 0.3333, 1.0, 0.2402], ["N", 0.1667, 0.1667, 0.2402], ["N", 0.3333, 0.5, 0.2402], ["N", 0.5, 0.8333, 0.2402], ["N", 0.5, 0.3333, 0.2402], ["N", 0.6667, 0.6667, 0.2402], ["N", 0.8333, 1.0, 0.2402], ["N", 0.6667, 0.1667, 0.2402], ["N", 0.8333, 0.5, 0.2402], ["N", 0.0, 0.8333, 0.2402], ["N", 1.0, 0.3333, 0.2402], ["H", 0.3333, 1.0, 0.2624], ["H", 0.1667, 0.1667, 0.2624], ["H", 0.3333, 0.5, 0.2624], ["H", 0.5, 0.8333, 0.2624], ["H", 0.6667, 0.6667, 0.2624], ["H", 0.6667, 0.1667, 0.2624], ["H", 0.8333, 0.5, 0.2624], ["H", 0.0, 0.8333, 0.2624], ["H", 1.0, 0.3333, 0.2624], ["N", 0.3463, 0.8346, 0.906], ["O", 0.8742, 0.8954, 0.8088], ["Al", 0.3249, 0.4831, 0.6653], ["O", 0.9215, 0.3507, 0.7577], ["Al", 0.0183, 0.6005, 0.871], ["Al", 0.4481, 0.3018, 0.7799], ["Ti", 0.6501, 0.1709, 0.9402], ["O", 0.8, 0.1783, 0.9629], ["N", 0.4474, 0.8761, 0.7476], ["O", 0.4955, 0.1363, 0.6928], ["Al", 0.9658, 0.3047, 0.7896], ["Al", 0.3655, 0.7499, 0.8735], ["N", 0.2516, 0.7168, 0.7979], ["Al", 0.8305, 0.7374, 0.8829], ["Ti", 0.2753, 0.8164, 0.7293], ["O", 0.898, 0.9001, 0.9023], ["Al", 0.7515, 0.5193, 0.7824], ["Ti", 0.8067, 0.2494, 0.8752], ["O", 0.9107, 0.1542, 0.8678], ["Al", 0.2082, 0.0436, 0.9416], ["N", 0.6321, 0.329, 0.778], ["Ti", 0.9505, 0.699, 0.7258], ["Al", 0.5702, 0.4248, 0.6732], ["N", 0.1931, 0.6014, 0.8615], ["Ti", 0.5166, 0.6087, 0.7839], ["Ti", 0.1556, 0.6595, 0.6699], ["O", 0.362, 0.0913, 0.919], ["N", 0.0518, 0.0364, 0.757], ["O", 0.2134, 0.8843, 0.9591], ["Al", 0.3421, 0.3727, 0.8324], ["Al", 0.5423, 0.139, 0.7709], ["O", 0.168, 0.3804, 0.9603], ["O", 0.6898, 0.2021, 0.8457], ["O", 0.4734, 0.3448, 0.7057], ["O", 0.321, 0.1993, 0.9635], ["O", 0.7285, 0.8271, 0.9574], ["O", 0.7646, 0.9636, 0.7518], ["Ti", 0.4988, 0.529, 0.7233], ["Al", 0.8853, 0.9539, 0.9379], ["O", 0.7405, 0.7444, 0.8517], ["O", 0.2168, 0.8289, 0.65], ["O", 0.9716, 0.6101, 0.9096], ["Al", 0.6122, 0.7816, 0.8386], ["N", 0.6717, 0.3533, 0.6541], ["Al", 0.0067, 0.0864, 0.8884], ["O", 0.325, 0.0983, 0.8638], ["O", 0.5599, 0.6825, 0.7452], ["O", 0.5049, 0.9941, 0.9601], ["O", 0.9679, 0.1083, 0.6947], ["O", 0.7282, 0.8482, 0.6559], ["N", 0.3036, 0.2225, 0.808], ["O", 0.2421, 0.3383, 0.8649], ["O", 0.2871, 0.6089, 0.6497], ["O", 0.4364, 0.4325, 0.7602], ["O", 0.6518, 0.5905, 0.6933], ["Ti", 0.8566, 0.5015, 0.9359], ["Al", 0.2181, 0.5676, 0.8206], ["Al", 0.671, 0.6469, 0.9442], ["O", 0.0605, 0.423, 0.8139], ["Ti", 0.7799, 0.3535, 0.7396], ["O", 0.282, 0.113, 0.6506], ["Al", 0.4304, 0.8392, 0.7879], ["O", 0.347, 0.5131, 0.8127], ["Al", 0.8258, 0.0357, 0.6703], ["N", 0.4422, 0.9171, 0.8538], ["O", 0.4886, 0.6903, 0.8664], ["O", 0.5313, 0.0219, 0.7978], ["O", 0.9107, 0.8355, 0.7051], ["O", 0.7905, 0.3349, 0.6987], ["O", 0.1889, 0.3186, 0.6524], ["Al", 0.7858, 0.7434, 0.676], ["O", 0.6178, 0.1163, 0.9018], ["O", 0.1937, 0.122, 0.7026], ["Al", 0.473, 0.3369, 0.9451], ["O", 0.3453, 0.5352, 0.9079], ["O", 0.9002, 0.4244, 0.8656], ["N", 0.1648, 0.9313, 0.8062], ["O", 0.9879, 0.0345, 0.6471], ["O", 0.505, 0.0325, 0.6486], ["Al", 0.351, 0.0056, 0.667], ["Ti", 0.3695, 0.1543, 0.716], ["Al", 0.2021, 0.066, 0.778], ["N", 0.4914, 0.5129, 0.9589], ["Al", 0.8505, 0.4765, 0.671], ["O", 0.9312, 0.1233, 0.9254], ["N", 0.6631, 0.6064, 0.7993], ["O", 0.0683, 0.3808, 0.9065], ["Ti", 0.4249, 0.0044, 0.8862], ["N", 0.6298, 0.3212, 0.9562], ["O", 0.8224, 0.3245, 0.9196], ["Al", 0.5946, 0.0327, 0.8335], ["O", 0.4421, 0.3537, 0.9082], ["O", 0.9843, 0.6203, 0.693], ["O", 0.7978, 0.1579, 0.6498], ["Ti", 0.9813, 0.3052, 0.9381], ["O", 0.6564, 0.1494, 0.7432], ["O", 0.3374, 0.6849, 0.9601], ["Al", 0.657, 0.1725, 0.6736], ["N", 0.8125, 0.5429, 0.7435], ["Al", 0.1333, 0.1482, 0.6684], ["Al", 0.2043, 0.459, 0.8815], ["Ti", 0.5094, 0.5318, 0.8852], ["O", 0.8369, 0.6514, 0.6518], ["O", 0.9166, 0.1373, 0.8001], ["O", 0.2737, 0.9386, 0.7024], ["Ti", 0.1095, 0.7576, 0.7917], ["O", 0.7082, 0.9645, 0.8386], ["O", 0.1547, 0.1171, 0.9102], ["O", 0.6797, 0.0244, 0.6934], ["O", 0.0315, 0.9874, 0.9602], ["Al", 0.3456, 0.8465, 0.9441], ["O", 0.943, 0.7064, 0.8592], ["O", 0.5354, 0.7725, 0.8031], ["Ti", 0.6349, 0.9779, 0.7323], ["O", 0.9127, 0.6373, 0.802], ["N", 0.3748, 0.1311, 0.7567], ["O", 0.5063, 0.4497, 0.8523], ["Al", 0.2085, 0.0639, 0.8345], ["O", 0.2412, 0.6762, 0.7029], ["O", 0.4712, 0.4753, 0.6497], ["N", 0.1085, 0.7724, 0.7494], ["O", 0.0501, 0.0482, 0.8517], ["O", 0.9988, 0.5031, 0.6494], ["O", 0.9749, 0.4773, 0.9609], ["Al", 0.3321, 0.5268, 0.9455], ["Al", 0.8958, 0.0429, 0.8342], ["Al", 0.0184, 0.0204, 0.7192], ["O", 0.8092, 0.6254, 0.9605], ["Al", 0.3185, 0.1937, 0.8932], ["O", 0.3574, 0.5108, 0.7019], ["Al", 0.8967, 0.9938, 0.7769], ["Al", 0.8392, 0.7269, 0.8224], ["N", 0.6831, 0.6144, 0.9061]]}, "definitions": "The barrier for holes is the channel's valence edge less the insulator's, and that for electrons is the insulator's conduction edge less the channel's. By our own rule, the glass's valence edge passes over one filled level for every 20 anions, which in oxides usually puts it 0.2 to 0.7 eV under the highest, and with nitrogen can put it further. Its conduction edge passes over up to as many empty levels that are spread over fewer than ten atoms.", "run_times": ["r²SCAN and HSE06 on the channel's crystal (4 atoms): 11 s on 16 vCPUs (Intel Xeon).", "melt, quench and vibrations of the glass with PET-MAD, 6 runs (125 atoms): 2,879 to 2,995 s each on 4 vCPUs (AMD EPYC).", "r²SCAN relaxation of the glass in the DFT code, 6 runs (125 atoms): 216 to 622 s each on 16 vCPUs (Intel Xeon).", "levels of the glass in the DFT code, once with HSE06 and twice with dielectric-dependent PBE0, 6 runs (125 atoms): 297 to 568 s each on 16 vCPUs (Intel Xeon).", "melt and quench of the insulator on the channel with PET-MAD, 10 runs (301 atoms): 1,548 to 1,839 s each on 16 vCPUs (AMD EPYC).", "r²SCAN relaxation of the stack in the DFT code, 10 runs (391 atoms): 313 to 808 s each on 16 vCPUs (Intel Xeon)."]}